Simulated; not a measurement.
{"film": "amorphous In–Ga–Zn oxide (In:Ga:Zn = 4:1:1)", "defect": "an oxygen vacancy", "method": "Plane-wave PAW DFT in VASP 6.6.1, with the potentials In_d, Ga_d_GW, Zn, O and H, at 450 eV, in a periodic amorphous cell of about 72 metal atoms, made self-consistent at the one k-point (¼, ¼, ¼). Each run begins with a rough one in PBEsol, which in a charged cell gives a BRMIX warning, as it starts from neutral atoms. Every run is a single point at a structure that r²SCAN relaxed in our DFT code, in a cell that a learned potential had quenched. A defect's structure is a minimum from a search about one site. It needn't be the lowest there, nor its charge the stable one. The cell has one defect for about 100 O, and a uniform background cancels any charge. Its O are matched to the perfect film's by the least movement, which also names any vacant site, and a distance from the defect is from the nearest of that site and its H. The O K edge is the absorption of X-rays by one O's 1s electron, in the dipole approximation, as the mean of three polarisations. The cell is made self-consistent, without spin, with a whole 1s electron or half of one taken from that O and from the cell, in the meta-GGA r²SCAN or LAK. With that density held, the empty levels are found at four special k-points. A line's energy is its level, plus the cost in total energy of the whole hole in the same functional, plus one constant for each method, which puts crystalline ZnO's highest peak at 537.6 eV, the median of seven published spectra, which span 1.1 eV. Lines are Gaussians, 1 eV wide at half height, and there are no vibrations or excitations of a second electron. Everything is for 528 to 548 eV. The edge is where the cross-section first reaches 0.25 Mb, the mean energy is weighted by it, and a peak is a maximum that stands out by 3% of the highest. An initial-state shift is the depth of r²SCAN's 1s level with no hole, less the mean in the perfect cell. For that, the levels of the half of the atoms that lie furthest from the defect are aligned with the perfect cell's. The O is the hydroxyl's, or at a vacancy the one within 4 Å whose level the vacancy changes most, up or down. It's compared with the O at the same site of the perfect film. A film's spectrum would be the mean over all its O. The initial-state shifts aren't corrected for the charged defect's periodic images or background. In, Ga and Zn count as bonded to O within 2.65, 2.35 and 2.5 Å, and to H within 2.45, 2.2 and 2.25, and H to O within 1.3.", "film's_making": "The film is modelled by 7 cubic, periodic and stoichiometric cells of 174 atoms, with no surface and no hydrogen of their own. A learned potential cooled each from a melt, at 10 K/ps from 1,900 to 700 K, at no pressure. 1 more of this film's cells was dropped for beginning to crystallise. r²SCAN relaxed the cells to zero pressure, though a cube keeps a shear stress of about 1 GPa, and aged them: it put a vacancy (neutral, and +2) or a proton at each O, or a hydride beside each metal atom, relaxed, undid that and relaxed again, and kept any form that was over 0.04 eV lower with no O–O or metal–metal bond. A wider search can still find lower ones. A sputtered or ALD film isn't made so, and its structure may differ.", "known_errors": "At three sites in r²SCAN with a whole hole, a 3×3×3 mesh in place of the four k-points changed the cross-section by 1% on average, and moved the edge and peaks by at most 0.1 eV, though a faint peak can come or go. No larger cell was tried, and no second code has repeated a spectrum.", "lab_check": "Six measured peaks of crystalline β-Ga₂O₃, In₂O₃ and Mg(OH)₂ were compared with our nearest ones. On the scale that we had fixed beforehand, from the highest peaks of ZnO and MgO, r²SCAN's with a whole hole were 1.0 eV off on average, or 30% of the peaks' spacing, which misses our bar of 15%. That matched different peaks of MgO, so after seeing the spectra we set the scale here on ZnO alone. On it the miss is 0.5 eV (15%) with a whole hole in either functional, which is no fresh test. Half a hole does as well on the oxides, but gives no separate first peak in the hydroxide. The heights weren't checked, and we found no measured spectrum of a film like these or of a defect.", "series": "O K edges: oxygen vacancies in amorphous In–Ga–Zn oxide (In:Ga:Zn = 4:1:1)", "cell": {"name": "cell 3, site 163", "atoms_with_no_defect": "In48 Ga12 Zn12 O102", "side_Å": 13.18, "film's_density_g/cm³": 6.37}, "charge": "+2", "metals_about_the_vacant_site_in_the_perfect_film": "In4", "atoms_within_4_Å_of_the_defect_or_described_below,_by_their_numbers_in_this_cell,_xyz_in_Å": "the vacant site: 0.00 0.00 0.00; O 123: -0.71 -1.88 0.98; In 41: -0.79 1.61 1.39; In 17: 1.73 1.13 -1.00; O 166: 2.34 0.07 0.79; In 31: 1.17 -1.48 1.71; In 40: -1.50 -1.84 -0.99; O 116: 1.00 2.45 0.50; O 113: -2.58 0.97 0.48; O 125: 0.04 0.26 2.83; O 145: -1.47 -0.45 -2.44; O 142: 2.31 -0.69 -1.86; O 119: 0.42 2.21 -2.21; O 133: 2.24 -2.56 0.22; O 76: -1.41 3.30 0.14; Ga 55: -3.55 -0.44 1.12; O 120: -0.25 -3.29 -1.82; O 134: -3.21 -2.11 0.28; In 4: -1.08 1.37 -3.47; In 37: 1.83 -2.95 -1.85", "O": "atom 123", "is": "the most changed O within 4 Å", "neighbours_(and_how_many_O_each_metal_has)": "In at 2.06 Å (5 O), In at 2.12 Å (5 O), In at 2.14 Å (5 O)", "from_the_defect_Å": 2.24, "in_the_perfect_film": "In at 2.00 Å (5 O), In at 2.06 Å (6 O), In at 2.19 Å (5 O)", "moved_from_there_Å": 0.4, "initial-state_shift_in_r²SCAN_eV": 0.23, "of_which_the_change_from_the_perfect_film_eV": 0.87, "absorption_in_the_perfect_film": {"cross-section_in_Mb_at_every_0.5_eV_from_528_eV": {"r²SCAN, whole hole": "0.00 0.00 0.00 0.01 0.03 0.09 0.22 0.44 0.74 0.94 0.84 0.61 0.51 0.52 0.58 0.61 0.63 0.61 0.53 0.46 0.46 0.54 0.62 0.63 0.59 0.59 0.53 0.47 0.51 0.56 0.54 0.46 0.37 0.34 0.37 0.38 0.34 0.33 0.35 0.37 0.35", "r²SCAN, half a hole": "0.00 0.00 0.01 0.03 0.07 0.14 0.25 0.45 0.76 0.98 0.90 0.74 0.63 0.61 0.66 0.72 0.76 0.69 0.58 0.54 0.59 0.68 0.73 0.70 0.71 0.67 0.57 0.57 0.65 0.67 0.62 0.50 0.44 0.47 0.48 0.43 0.38 0.39 0.39 0.39 0.39", "LAK, whole hole": "0.00 0.00 0.00 0.01 0.04 0.11 0.24 0.46 0.73 0.88 0.77 0.57 0.50 0.54 0.61 0.63 0.63 0.58 0.50 0.44 0.44 0.50 0.58 0.59 0.58 0.59 0.51 0.46 0.50 0.55 0.52 0.45 0.36 0.34 0.37 0.37 0.32 0.32 0.35 0.36 0.34"}, "peaks_in_eV_(and_Mb)": {"r²SCAN, whole hole": "532.6 (0.94), 536.2 (0.63), 539.3 (0.63), 542.6 (0.56), 545.3 (0.39)", "r²SCAN, half a hole": "532.6 (0.99), 535.9 (0.76), 538.9 (0.73), 542.4 (0.68), 544.8 (0.48)", "LAK, whole hole": "532.5 (0.88), 535.9 (0.63), 539.3 (0.60), 542.6 (0.55), 545.2 (0.38)"}, "edge_eV": {"r²SCAN, whole hole": 531.09, "r²SCAN, half a hole": 531.01, "LAK, whole hole": 531.02}, "mean_energy_eV": {"r²SCAN, whole hole": 538.53, "r²SCAN, half a hole": 538.59, "LAK, whole hole": 538.5}}, "absorption_with_the_defect": {"cross-section_in_Mb_at_every_0.5_eV_from_528_eV": {"r²SCAN, whole hole": "0.00 0.00 0.00 0.00 0.01 0.04 0.20 0.53 0.92 1.15 1.01 0.65 0.46 0.48 0.56 0.64 0.67 0.68 0.62 0.54 0.48 0.43 0.41 0.43 0.48 0.46 0.49 0.52 0.48 0.45 0.44 0.41 0.40 0.36 0.31 0.32 0.36 0.41 0.45 0.48 0.47", "r²SCAN, half a hole": "0.00 0.00 0.00 0.01 0.03 0.12 0.28 0.52 0.87 1.16 1.13 0.81 0.63 0.62 0.68 0.76 0.85 0.83 0.73 0.65 0.59 0.53 0.52 0.55 0.53 0.54 0.59 0.59 0.58 0.55 0.50 0.48 0.45 0.38 0.36 0.38 0.42 0.47 0.51 0.52 0.49", "LAK, whole hole": "0.00 0.00 0.00 0.00 0.01 0.06 0.25 0.61 0.95 1.08 0.91 0.59 0.44 0.48 0.58 0.67 0.70 0.67 0.57 0.50 0.45 0.40 0.39 0.41 0.46 0.46 0.49 0.51 0.47 0.44 0.42 0.40 0.40 0.36 0.32 0.33 0.37 0.41 0.45 0.47 0.45"}, "peaks_in_eV_(and_Mb)": {"r²SCAN, whole hole": "532.5 (1.15), 536.4 (0.69), 541.4 (0.52)", "r²SCAN, half a hole": "532.7 (1.20), 536.1 (0.86), 541.1 (0.60)", "LAK, whole hole": "532.4 (1.08), 536.0 (0.70), 541.4 (0.51)"}, "edge_eV": {"r²SCAN, whole hole": 531.1, "r²SCAN, half a hole": 530.92, "LAK, whole hole": 531.0}, "mean_energy_eV": {"r²SCAN, whole hole": 538.39, "r²SCAN, half a hole": 538.37, "LAK, whole hole": 538.35}}, "change_from_the_perfect_film_eV": {"edge": {"r²SCAN, whole hole": 0.0, "r²SCAN, half a hole": -0.09, "LAK, whole hole": -0.02}, "mean energy": {"r²SCAN, whole hole": -0.15, "r²SCAN, half a hole": -0.22, "LAK, whole hole": -0.15}}, "run_times": ["r²SCAN ground state, with core levels and field gradients, in VASP, 2 runs (173 to 174 atoms): 561 to 734 s each on 16 vCPUs (AMD EPYC, Intel Xeon).", "r²SCAN single point with a core hole, and its absorption at that density, in VASP, 2 runs (173 to 174 atoms): 2,263 to 2,877 s each on 16 vCPUs (AMD EPYC, Intel Xeon).", "r²SCAN single point with half a core hole, and its absorption at that density, in VASP, 2 runs (173 to 174 atoms): 2,113 to 2,999 s each on 16 vCPUs (AMD EPYC, Intel Xeon).", "LAK single point with a core hole, and its absorption at that density, in VASP, 2 runs (173 to 174 atoms): 2,435 to 3,169 s each on 16 vCPUs (AMD EPYC).", "LAK ground state, with core levels and field gradients, in VASP, 2 runs (173 to 174 atoms): 535 to 641 s each on 16 vCPUs (AMD EPYC, Intel Xeon)."]}